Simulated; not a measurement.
{"series": "The size of Al on a site of Ti in metals", "what_changes": "the host", "about": "These values are gathered from the members' own records, and the series may have further members that aren't given here. A pair of members is compared in the methods that have both. The methods disagree on it if two put it in opposite orders, each by more than any stated margin, and it's otherwise too close to tell if one is within that margin. Signs are counted likewise. A percentage is null where the mean size is within the margin. Agreement between methods doesn't show that they're right.", "quantities": [{"quantity": "the relaxation volume, in Å³", "methods_and_checks": ["Plane-wave PAW DFT, from supercells' stresses, with each method on its own lattice. On about 4×4×4 k-points the main method (PBEsol, or RPBE in Fe, Co and Ni) missed 63 measured volumes of solutes and vacancies in elemental metals by just over 25% of their mean size on average, with every clear sign right, which narrowly fails a mark that was set beforehand. It was worst in iron and for both vacancies that were checked, whose contractions came out about twice the measured ones. No compound was checked. The series' departures from straight lines depend on the k-mesh, and are unsure."], "members": [{"member": "C54 TiSi2", "PBEsol": 1.5, "r²SCAN": 1.1, "RPBE": 1.5}, {"member": "rock-salt TiN", "PBEsol": -1.6, "r²SCAN": -1.9, "RPBE": -1.8}], "agreement": {"margin": 0.7, "all methods": {"on_each_member's_sign": {"agree": 2, "disagree": 0}, "on_each_pair's_order": {"agree": 1, "disagree": 0}}, "r²SCAN against PBEsol": {"on_each_member's_sign": {"agree": 2, "disagree": 0}, "on_each_pair's_order": {"agree": 1, "disagree": 0}, "mean_difference": -0.35, "mean_absolute_difference_as_percent_of_the_mean_size": 22.6, "mean_absolute_difference_in_changes_between_members_as_percent_of_their_mean_size": 3.2}, "RPBE against PBEsol": {"on_each_member's_sign": {"agree": 2, "disagree": 0}, "on_each_pair's_order": {"agree": 1, "disagree": 0}, "mean_difference": -0.1, "mean_absolute_difference_as_percent_of_the_mean_size": 6.5, "mean_absolute_difference_in_changes_between_members_as_percent_of_their_mean_size": 6.5}}}]}